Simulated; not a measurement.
{"series": "the reactions of one O vacancy (at O94, a vacancy of O) in a stack of amorphous Al₂O₃ on amorphous InGaZn₄O₇, by the reagent", "what_changes": "the reagent", "about": "These values are gathered from the members' own records, and the series may have further members that aren't given here. A pair of members is compared in the methods that have both. The methods disagree on it if two put it in opposite orders, each by more than any stated margin, and it's otherwise too close to tell if one is within that margin. Signs are counted likewise. A percentage is null where the mean size is within the margin. Agreement between methods doesn't show that they're right.", "quantities": [{"quantity": "the barrier from the start, in eV", "methods_and_checks": ["Plane-wave PAW DFT, with waves that fade out about a cutoff of 510 eV and end at 561, the one k-point (¼, ¼, ¼) and 0.01 eV of Gaussian smearing. A learned potential proposed each route, and r²SCAN and HSE06 each relaxed its ends and its elastic band, unless a member's note says otherwise. The other hybrids are single points on HSE06's path, and the other functionals on r²SCAN's. Each member has its own lowest route, so the partner atoms can differ, as well as what the series changes. A route has a start and an end. Each is this route's own local minimum, with the reactants or the products side by side, and their lowest form can lie well under it. Against 10 measured activation energies of H₂'s reaction with dangling bonds and of the H's loss, with zero-point terms, HSE06 was 0.35 eV off on average (16% of their size). That missed our marks, but beat predicting no change between like cases. The others' mean misses were: HISS 0.36 eV (17%), r²SCAN 0.39 eV (18%). At the Si and Ge of a channel, its barriers counted from H₂ in the gas were on average 0.33 eV too low (21%), and its energies to free an H atom 0.48 eV too high (18%). Some of the measured barriers count from H₂ dissolved in the oxide, which could move that first error by 0.1 eV (6%) either way. Those are all in Si, SiGe, SiC or SiO₂, and no other material's, passivant's or step's energy was checked."], "members": [{"member": "H that leaves", "note": "The step is H in the O vacancy → the vacancy + H on a nearby anion, in a cell of charge +1. In r²SCAN another route's end, with the products placed otherwise, lies 0.49 eV under this one's, so the barrier from there is that much higher.", "HSE06": 1.75, "HISS": 2.03, "r²SCAN": 1.75}, {"member": "a proton that strips its H", "note": "The step is H in the O vacancy + H on a nearby anion → the vacancy + H₂, in a cell of charge +2. In HSE06 the end's H₂ is stretched, so it is bound to the site and not free. In HSE06 and r²SCAN the top is that of the reactants' approach, and O234–H275 breaks between later images, so no rates are given. In r²SCAN another route's start, with the reactants placed otherwise, lies 1.52 eV under this one's, so the barrier from there is that much higher. The two paths differ in whether O101–Al146, Al188–O213, Al163–H275 and O104–Al146 change, so some of the functionals' spread may come from that.", "HSE06": 0.02, "HISS": 0.02, "r²SCAN": 0.02}], "agreement": {"margin": 0.05, "all methods": {"on_each_member's_sign": {"agree": 1, "disagree": 0, "too_close_to_tell": 1}, "on_each_pair's_order": {"agree": 1, "disagree": 0}}, "HISS against HSE06": {"on_each_member's_sign": {"agree": 1, "disagree": 0, "too_close_to_tell": 1}, "on_each_pair's_order": {"agree": 1, "disagree": 0}, "mean_difference": 0.14, "mean_absolute_difference_as_percent_of_the_mean_size": 15.8, "mean_absolute_difference_in_changes_between_members_as_percent_of_their_mean_size": 16.2}, "r²SCAN against HSE06": {"on_each_member's_sign": {"agree": 1, "disagree": 0, "too_close_to_tell": 1}, "on_each_pair's_order": {"agree": 1, "disagree": 0}, "mean_difference": 0.0, "mean_absolute_difference_as_percent_of_the_mean_size": 0.0, "mean_absolute_difference_in_changes_between_members_as_percent_of_their_mean_size": 0.0}}}, {"quantity": "the reverse barrier, in eV", "methods_and_checks": ["Plane-wave PAW DFT, with waves that fade out about a cutoff of 510 eV and end at 561, the one k-point (¼, ¼, ¼) and 0.01 eV of Gaussian smearing. A learned potential proposed each route, and r²SCAN and HSE06 each relaxed its ends and its elastic band, unless a member's note says otherwise. The other hybrids are single points on HSE06's path, and the other functionals on r²SCAN's. Each member has its own lowest route, so the partner atoms can differ, as well as what the series changes. A route has a start and an end. Each is this route's own local minimum, with the reactants or the products side by side, and their lowest form can lie well under it. Against 10 measured activation energies of H₂'s reaction with dangling bonds and of the H's loss, with zero-point terms, HSE06 was 0.35 eV off on average (16% of their size). That missed our marks, but beat predicting no change between like cases. The others' mean misses were: HISS 0.36 eV (17%), r²SCAN 0.39 eV (18%). At the Si and Ge of a channel, its barriers counted from H₂ in the gas were on average 0.33 eV too low (21%), and its energies to free an H atom 0.48 eV too high (18%). Some of the measured barriers count from H₂ dissolved in the oxide, which could move that first error by 0.1 eV (6%) either way. Those are all in Si, SiGe, SiC or SiO₂, and no other material's, passivant's or step's energy was checked."], "members": [{"member": "H that leaves", "note": "The step is H in the O vacancy → the vacancy + H on a nearby anion, in a cell of charge +1. In r²SCAN another route's end, with the products placed otherwise, lies 0.49 eV under this one's, so the barrier from there is that much higher.", "HSE06": 0.88, "HISS": 0.91, "r²SCAN": 0.79}, {"member": "a proton that strips its H", "note": "The step is H in the O vacancy + H on a nearby anion → the vacancy + H₂, in a cell of charge +2. In HSE06 the end's H₂ is stretched, so it is bound to the site and not free. In HSE06 and r²SCAN the top is that of the reactants' approach, and O234–H275 breaks between later images, so no rates are given. In r²SCAN another route's start, with the reactants placed otherwise, lies 1.52 eV under this one's, so the barrier from there is that much higher. The two paths differ in whether O101–Al146, Al188–O213, Al163–H275 and O104–Al146 change, so some of the functionals' spread may come from that.", "HSE06": 0.58, "HISS": 0.73, "r²SCAN": 0.64}], "agreement": {"margin": 0.05, "all methods": {"on_each_member's_sign": {"agree": 2, "disagree": 0}, "on_each_pair's_order": {"agree": 1, "disagree": 0}}, "HISS against HSE06": {"on_each_member's_sign": {"agree": 2, "disagree": 0}, "on_each_pair's_order": {"agree": 1, "disagree": 0}, "mean_difference": 0.09, "mean_absolute_difference_as_percent_of_the_mean_size": 12.3, "mean_absolute_difference_in_changes_between_members_as_percent_of_their_mean_size": 40.0}, "r²SCAN against HSE06": {"on_each_member's_sign": {"agree": 2, "disagree": 0}, "on_each_pair's_order": {"agree": 1, "disagree": 0}, "mean_difference": -0.015, "mean_absolute_difference_as_percent_of_the_mean_size": 10.3, "mean_absolute_difference_in_changes_between_members_as_percent_of_their_mean_size": 50.0}}}, {"quantity": "the reaction energy, in eV", "methods_and_checks": ["Plane-wave PAW DFT, with waves that fade out about a cutoff of 510 eV and end at 561, the one k-point (¼, ¼, ¼) and 0.01 eV of Gaussian smearing. A learned potential proposed each route, and r²SCAN and HSE06 each relaxed its ends and its elastic band, unless a member's note says otherwise. The other hybrids are single points on HSE06's path, and the other functionals on r²SCAN's. Each member has its own lowest route, so the partner atoms can differ, as well as what the series changes. A route has a start and an end. Each is this route's own local minimum, with the reactants or the products side by side, and their lowest form can lie well under it. Against 10 measured activation energies of H₂'s reaction with dangling bonds and of the H's loss, with zero-point terms, HSE06 was 0.35 eV off on average (16% of their size). That missed our marks, but beat predicting no change between like cases. The others' mean misses were: HISS 0.36 eV (17%), r²SCAN 0.39 eV (18%). At the Si and Ge of a channel, its barriers counted from H₂ in the gas were on average 0.33 eV too low (21%), and its energies to free an H atom 0.48 eV too high (18%). Some of the measured barriers count from H₂ dissolved in the oxide, which could move that first error by 0.1 eV (6%) either way. Those are all in Si, SiGe, SiC or SiO₂, and no other material's, passivant's or step's energy was checked."], "members": [{"member": "H that leaves", "note": "The step is H in the O vacancy → the vacancy + H on a nearby anion, in a cell of charge +1. In r²SCAN another route's end, with the products placed otherwise, lies 0.49 eV under this one's, so the barrier from there is that much higher.", "HSE06": 0.87, "HISS": 1.12, "r²SCAN": 0.96}, {"member": "a proton that strips its H", "note": "The step is H in the O vacancy + H on a nearby anion → the vacancy + H₂, in a cell of charge +2. In HSE06 the end's H₂ is stretched, so it is bound to the site and not free. In HSE06 and r²SCAN the top is that of the reactants' approach, and O234–H275 breaks between later images, so no rates are given. In r²SCAN another route's start, with the reactants placed otherwise, lies 1.52 eV under this one's, so the barrier from there is that much higher. The two paths differ in whether O101–Al146, Al188–O213, Al163–H275 and O104–Al146 change, so some of the functionals' spread may come from that.", "HSE06": -0.56, "HISS": -0.72, "r²SCAN": -0.62}], "agreement": {"margin": 0.05, "all methods": {"on_each_member's_sign": {"agree": 2, "disagree": 0}, "on_each_pair's_order": {"agree": 1, "disagree": 0}}, "HISS against HSE06": {"on_each_member's_sign": {"agree": 2, "disagree": 0}, "on_each_pair's_order": {"agree": 1, "disagree": 0}, "mean_difference": 0.045, "mean_absolute_difference_as_percent_of_the_mean_size": 28.7, "mean_absolute_difference_in_changes_between_members_as_percent_of_their_mean_size": 28.7}, "r²SCAN against HSE06": {"on_each_member's_sign": {"agree": 2, "disagree": 0}, "on_each_pair's_order": {"agree": 1, "disagree": 0}, "mean_difference": 0.015, "mean_absolute_difference_as_percent_of_the_mean_size": 10.5, "mean_absolute_difference_in_changes_between_members_as_percent_of_their_mean_size": 10.5}}}]}